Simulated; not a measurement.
{"formula": "Ag2CuNiF6", "space_group": "P2_1/c", "property": "band gap and magnetic moments under pressure", "method": {"name": "r²SCAN+U (U = 2.4 eV on Ni), from cells of slightly less and more volume with the shape and atoms relaxed, at 0 K", "program": "dft", "known_error": "In our tests of r²SCAN on nine mostly stiff crystals without moments, the gap's dE/d ln V was on average 1.0 eV from the measured one and its dE/dP 7 meV per GPa, though a soft crystal's error per GPa can be many times that, and those tests say nothing of a magnet's slopes."}, "notes": ["The remaining notes are on the crystal's structure and ground state.", "r²SCAN+U can choose the wrong magnetic order, or give one to a crystal that really has none."], "caution": "The crystal's structure or ground state is in some doubt; see the notes after the results.", "structure": {"cell": {"a": 5.381, "b": 5.389, "c": 10.032, "beta": 122.65}, "sites": [["Ag", "4e", 0.2565, 0.0277, 0.75], ["Cu", "2a", 0, 0, 0], ["Ni", "2d", 0.5, 0, 0.5], ["F", "4e", 0.2112, 0.0123, 0.2686], ["F", "4e", 0.2195, 0.7034, 0.0292], ["F", "4e", 0.3262, 0.1914, 0.0299]], "relaxed_in": "r²SCAN+U (U = 2.4 eV on Ni)", "starting_structure": "a calculated one from the Alexandria database"}, "values": {"gap_slope_with_pressure_meV_per_GPa": -26.3, "gap_slope_with_log_volume_eV": 2.19, "least_direct_gap_slope_with_log_volume_eV": 2.19, "log_moment_slope_with_log_volume": 0.06, "hydrostatic_bulk_modulus_GPa": 83.5}, "ground_state": {"method": "r²SCAN+U", "program": "dft", "energy_above_hull_meV_per_atom": 7, "band_gap_eV": 1.46, "magnetic_order": "antiferromagnetic"}, "notes_on_the_results": {"notes": ["With 2% less and more volume (steps of 0.02 in ln V), and the shape and atoms relaxed, in the same magnetic order, the pressure changes by +1.78 and −1.56 GPa, which is a bulk modulus of 83.5 GPa. Each 1% of volume changes a by 0.29%, b by 0.37% and c by 0.35%, and the angles too.", "The r²SCAN+U gap changes by −42 meV when squeezed and by +45 meV when stretched, so dE/d ln V is 2.19 eV and dE/dP is −26.3 meV per GPa.", "The gap stays direct, so the least direct gap has nearly the same slope.", "The integral of the spin density's size, which is 0.29 μB per atom, changes by −0.12% when squeezed and by +0.12% when stretched, so d ln m/d ln V is 0.06.", "The remaining notes are on the crystal's structure and ground state.", "In rougher runs, whose k-points may differ, another magnetic order lies only 1.6 meV per Cu or Ni atom above the one that is given, and has a gap in r²SCAN+U that is about 0.3 eV narrower.", "The crystal has moments on Cu, which has no U, and in our tests on such compounds the gap in r²SCAN+U was typically a third of HSE06's."]}, "run_times": {"this_property": ["r²SCAN+U relaxation in a fixed cell, 9 runs (20 atoms, 150 k-points, spin-polarised): from 39 s (2 steps) to 5.0 min (3 steps) on 16 vCPUs, summing to 21 min.", "r²SCAN+U single point with band energies, 3 runs (20 atoms, 150 k-points, bands at 58 k-points, spin-polarised): 28 to 33 s each on 16 vCPUs (AMD EPYC), summing to 89 s.", "Together these used 6.0 vCPU-hours."]}}